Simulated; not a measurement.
{"formula": "Cd2(SeO4)(OH)2", "space_group": "C2/c", "property": "electric field gradients and quadrupole couplings", "method": {"name": "r²SCAN", "program": "dft", "known_error": "In our tests on 74 crystals, 83 quadrupole couplings of various elements lay typically 10% from the measured ones, and within 25% four times in five, though small ones can be far off."}, "notes": ["The gradients are for atoms at rest. Vzz is the tensor's principal value of largest size. A coupling is the size of eQVzz/h, for the isotope's tabulated quadrupole moment Q (Stone, IAEA, INDC(NDS)-0833, 2021). A site's number counts its element's sites in the structure's order.", "Our tests had no ²H. Where water or a CH₃, NH₃ or NH₄ group turns, a measured coupling is an average, and can be far smaller.", "The remaining notes are on the crystal's structure and ground state.", "The gap in r²SCAN is typically 20 to 30% too narrow, by our tests."], "values": {"sites": {"Cd": {"Vzz_1e21_V_per_m2": -10.9, "asymmetry": 0.45}, "H": {"Vzz_1e21_V_per_m2": 3.92, "asymmetry": 0.03, "isotope": "2H", "quadrupole_coupling_size_MHz": 0.271, "highest_NQR_line_MHz": 0.205}, "Se": {"Vzz_1e21_V_per_m2": -2.07, "asymmetry": 0.63}, "O1": {"Vzz_1e21_V_per_m2": 17.5, "asymmetry": 0.2, "Vzz_axis": "towards a neighbouring Se", "isotope": "17O", "quadrupole_coupling_size_MHz": 10.8, "highest_NQR_line_MHz": 3.22}, "O2": {"Vzz_1e21_V_per_m2": 17.1, "asymmetry": 0.2, "Vzz_axis": "towards a neighbouring Se", "isotope": "17O", "quadrupole_coupling_size_MHz": 10.6, "highest_NQR_line_MHz": 3.16}, "O3": {"Vzz_1e21_V_per_m2": 8.89, "asymmetry": 0.43, "Vzz_axis": "towards a neighbouring H", "isotope": "17O", "quadrupole_coupling_size_MHz": 5.5, "highest_NQR_line_MHz": 1.6}}}, "structure": {"cell": {"a": 12.019, "b": 7.857, "c": 6.476, "beta": 115.96}, "sites": [["Cd", "8f", 0.2465, 0.097, 0.1796], ["H", "8f", 0.0964, 0.1405, 0.6985], ["Se", "4e", 0, 0.3123, 0.25], ["O", "8f", 0.0448, 0.1942, 0.0909], ["O", "8f", 0.1165, 0.4342, 0.4206], ["O", "8f", 0.185, 0.1353, 0.7951]], "relaxed_in": "r²SCAN", "starting_structure": "a guess, made by putting other elements into another crystal's structure, and relaxing or resizing it with learned potentials"}, "ground_state": {"method": "r²SCAN", "program": "dft", "energy_above_hull_meV_per_atom": 0, "magnetic_order": "none"}, "notes_on_the_results": {"notes": ["By Löwdin's projections, O1's p orbital along the axis of Vzz holds 1.38 electrons, and the two across it 1.82 each on average; O2's p orbital along the axis of Vzz holds 1.40 electrons, and the two across it 1.83 each on average; O3's p orbital along the axis of Vzz holds 1.56 electrons, and the two across it 1.84 each on average. These counts move charge from anions to cations, so they compare only between sites with like neighbours, and to about 0.03 electron. In our tests such counts followed large changes of a gradient, but not always those of about 10%."]}, "run_times": {"this_property": ["r²SCAN single point with electric field gradients (22 atoms, 144 k-points): 9 s on 16 vCPUs (Intel Xeon).", "r²SCAN single point (22 atoms, 144 k-points): 6 s on 16 vCPUs (AMD EPYC).", "Together these used 4.0 vCPU-minutes."]}}